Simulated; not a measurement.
{"formula": "RbCaCeBr6", "space_group": "P-31c", "property": "Bader charges", "method": {"name": "r²SCAN+U (U = 1 eV on Ce), with Bader's analysis of the density", "program": "our DFT code", "known_error": "In our tests on over 100 crystals, our DFT code's and VASP's mean charges of an element differed by 0.01 e in the median, and by about 0.3 e at most, in perchlorates, where our DFT code's match a calculation with all the electrons."}, "notes": ["A Bader charge is not an oxidation state: in a salt it's usually smaller, and in an alloy it also counts how the atoms share the space.", "Our own script averages the atoms' charges, and gives any maximum of the density on a bond between two like atoms of a non-metal or metalloid to those atoms.", "The remaining notes are on the crystal's structure and ground state.", "In our tests on UO₂, CeO₂ and CeF₃, the gap in r²SCAN+U was about 1 to 3 eV too narrow (against the measured gaps in Chen and Kaltsoyannis, J. Phys. Chem. C 126, 11426, 2022; Lukens et al., Chemical Science, 2023; and Itoh et al., Journal of Luminescence, 2009).", "r²SCAN+U can choose the wrong magnetic order, or give one to a crystal that really has none."], "caution": "The crystal's structure or ground state is in some doubt; see the notes after the results.", "structure": {"cell": {"a": 7.585, "c": 14.665}, "sites": [["Rb", "2b", 0, 0, 0], ["Ca", "2c", "1/3", "2/3", 0.25], ["Ce", "2d", "2/3", "1/3", 0.25], ["Br", "12i", 0.0026, 0.373, 0.1369]], "relaxed_in": "r²SCAN+U (U = 1 eV on Ce)", "starting_structure": "a calculated one from the Alexandria database"}, "values": {"mean_charges_e": {"Rb": 0.88, "Ca": 1.57, "Ce": 2.01, "Br": -0.74}, "mean_basin_volumes_Å3": {"Rb": 30.8, "Ca": 13.9, "Ce": 21.2, "Br": 45.4}}, "ground_state": {"method": "r²SCAN+U", "program": "our DFT code", "energy_above_hull_meV_per_atom": 16, "magnetic_order": "ferromagnetic", "kind_of_order_is_decided_in_this_method": false}, "notes_on_the_results": {"notes": ["The basins leave out 7% of the cell, where the density is under 0.001 electrons per bohr³.", "The remaining notes are on the crystal's structure and ground state.", "The magnetic order is undecided, since the lowest states are too close to rank with confidence. The spins lie 7.6 Å or more apart and hardly couple, so they would be paramagnetic at all but the lowest temperatures."]}, "run_times": {"this_property": ["Our DFT code, r²SCAN+U single point with Bader charges (18 atoms, 75 k-points, spin-polarised): 40 s on 16 vCPUs (Intel Xeon)."]}}